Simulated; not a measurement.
{"step": "Al(CH3CH(CH2)CH3)2Cl* → Al(CH3CH(CH2)CH3)Cl* + CH3CH(CH2)CH3*", "abbreviations": {"CH3CH(CH2)CH3": "isobutyl, C4H9"}, "face": "θ-CuAl₂(001)", "about": "Part of a network of reactions for the thermal atomic layer deposition of CuAl2 on itself. The slab was cut from the crystal at rev-vdW-DF2's lattice (a = 6.044, c = 4.870 Å), and is 7.1 Å thick, with its lowest 55% of atoms held and Al outermost. In rev-vdW-DF2 it had the lowest surface energy of 29 endings of 9 low-index faces that aren't polar, each in its smallest cell, at chemical potentials midway between those of the film's equilibria with its two neighbouring solids. In rev-vdW-DF2's tests of this slab with Cl, CO and an adatom, a finer k-mesh than the energies' moved an energy of adsorption by up to 0.07 eV (5.8%), a wider cell (where the site was the same) by 0.02 eV (1.8%), and more held layers by 0.10 eV (8.0%), where the percentages are of those energies' mean size. The film is taken to be this form of the crystal, though it may grow in another, or be amorphous.", "method": "Plane-wave PAW DFT in our DFT code. rev-vdW-DF2 made the structures and vibrations, from starts that learned potentials proposed, and r²SCAN+rVV10, optB88-vdW and RPBE are single points on those structures. optB88-vdW is close kin to rev-vdW-DF2, so their agreement shows little, and RPBE has no dispersion, so it binds large fragments too weakly. A star marks what is adsorbed. Each fragment is alone in its cell on a clean face, where a film that grows is crowded and rough. Energies are electronic, with no zero-point energy unless they say so. The slab is Al80Cu30, with its lowest 60 atoms held, in a cell of 1.83 nm² by 27.5 Å, with a dipole correction. Its k-mesh is 2×2 shifted for structures and 3×3 for energies, which are extrapolated from a Gaussian smearing of 0.2 eV. Each energy had a search for lower electronic states. rev-vdW-DF2's also tested for a magnet, and the other methods have spin only where it found one. Wavenumbers are with the slab held still, so by the reduced mass the stretch of a bond to one of its atoms is too low, by up to about half where that atom is much the lighter. Reactants and products are each at their lowest found, and apart, from runs that aren't among those timed here. Free molecules and solids were relaxed in rev-vdW-DF2 too, in cells and meshes of their own, and each method has one cutoff for them and the slab. Atoms count as bonded within 1.22 times the sum of their covalent radii plus 0.1 Å, and hollows of different stacking aren't told apart.", "search": "The learned potential PET-MAD began 18 scans and 40 guesses with the bonds half made, and refined the lowest, which it also tried at 24 other places. Another learned potential climbed from 32 copies of the lowest tops. DFT tried 3 of the lowest paths, and a lower one may exist. Moves between sites and conformers are taken to be faster than the step. One calculator jumped between all these structures, which is the likely cause of any warning on its trajectory's energy.", "known_errors": ["Against 15 barriers of small molecules on Ru, Rh, Ir and NiAl, derived from measurements (three are those of functionals that match molecular beams, one of them RPBE), the mean absolute error was 0.41 eV (46% of the mean size) in rev-vdW-DF2, 0.50 (55%) in r²SCAN+rVV10, 0.35 (39%) in optB88-vdW and 0.16 (18%) in RPBE. On average rev-vdW-DF2 put the 7 from the gas 0.56 eV (77%) too low, the 5 splittings on the surface 0.29 eV (31%) too low and the 3 recombinations 0.28 eV (22%) too high. In rev-vdW-DF2, 29 differences between them of over 0.2 eV (0.87 on average) were 58% off, and 86% had the right sign. So rev-vdW-DF2 missed our pass mark (0.2 eV and 25%, with differences under 50% off and 85% right in sign). RPBE met it. Trends between faces are barely tested. No measured case had a halogen, a precursor or a large ligand, or was on Mo or a silicide.", "In all 26 whole reactions that were checked against tabulated enthalpies (of metal halides, carbonyls and RuO₄), all four methods put the way from the gaseous precursor to the film too far uphill, by a mean 1.6 to 1.9 eV a molecule (47% to 57% of the mean size). Their spread doesn't show this error, and how it's shared among the steps is unknown.", "A random 162 steps were searched again on PET-MAD alone, about three times as hard and from another seed. In rev-vdW-DF2 its top was over 0.1 eV lower (about 14% of a typical barrier) in 24, and that much higher in 11. Only 10 of the lower ones were converged saddles that lead to the products, and those were at most 0.5 eV lower.", "As a test of the program alone, VASP made r²SCAN+rVV10 single points on the same structures for 1099 steps of smaller fragments without spin. Its barriers differed from our DFT code's by a mean 0.004 eV (0.6% of their mean size), and by at most 0.03."], "outcome": "The top is a saddle that was converged on DFT's forces, with a negative curvature along its mode. DFT relaxations from its two sides gave the structures before and after it. Those could stop at 0.05 eV/Å, so either may be a shelf and no true minimum.", "top_above_the_reactants_eV": {"rev-vdW-DF2": 0.52, "r²SCAN+rVV10": 0.48, "optB88-vdW": 0.58, "RPBE": 0.62, "range": "0.14 eV, 25% of their mean size (0.10 eV without RPBE)"}, "top_above_the_free_molecule_eV": {"rev-vdW-DF2": -1.11, "r²SCAN+rVV10": -1.2, "optB88-vdW": -1.17, "RPBE": 0.33, "range": "1.53 eV, 161% of their mean size (0.09 eV without RPBE)", "signs": "differ, but only by RPBE's"}, "reaction_energy_eV": {"rev-vdW-DF2": -0.1, "r²SCAN+rVV10": -0.05, "optB88-vdW": -0.15, "RPBE": -0.31, "range": "0.26 eV, 170% of their mean size (0.10 eV without RPBE)", "signs": "agree"}, "rates": {"about": "By transition-state theory, at kT/h over the highest in free energy of the top and the two sides, with no tunnelling, diffusion or count of equivalent paths. Where two fragments meet, a constant is per site, and is to be multiplied by both coverages. The adsorbate's atoms vibrate harmonically on a rigid slab, with imaginary modes and those under 50 cm⁻¹ raised to that, which understates the entropy of what is loosely bound.", "°C": [200, 300, 400], "forward": {"rev-vdW-DF2_zero_point_change_to_the_top_eV": -0.01, "rev-vdW-DF2_prefactor_over_the_top_at_300_°C_per_s": "1.9e+12", "log10_rate_constant_per_s": {"rev-vdW-DF2": [6.9, 7.8, 8.5], "r²SCAN+rVV10": [7.3, 8.2, 8.8], "optB88-vdW": [6.1, 7.2, 8.0], "RPBE": [5.8, 6.9, 7.7], "range": [1.5, 1.3, 1.1], "range_without_RPBE": [1.2, 1.0, 0.8]}}, "backward": {"rev-vdW-DF2_zero_point_change_to_the_top_eV": 0.0, "rev-vdW-DF2_prefactor_over_the_top_at_300_°C_per_s": "1.8e+12", "log10_rate_constant_per_s": {"rev-vdW-DF2": [5.7, 6.8, 7.6], "r²SCAN+rVV10": [6.6, 7.6, 8.3], "optB88-vdW": [4.4, 5.8, 6.8], "RPBE": [2.3, 4.1, 5.3], "range": [4.3, 3.5, 3.0], "range_without_RPBE": [2.2, 1.8, 1.5]}}, "from_the_gas": {"about": "Of an ideal gas that is trapped at every collision, and then either leaves or takes this step, on 15 sites a nm².", "collisions_per_site_and_s_at_10_Pa": [6100.0, 5500.0, 5100.0], "log10_chance_per_collision": {"rev-vdW-DF2": [0.0, 0.0, 0.0], "r²SCAN+rVV10": [0.0, 0.0, 0.0], "optB88-vdW": [0.0, 0.0, 0.0], "RPBE": [-10.1, -9.3, -8.8], "range": [10.1, 9.3, 8.8], "range_without_RPBE": [0.0, 0.0, 0.0]}}}, "in_rev-vdW-DF2": {"apart": {"Al(CH3CH(CH2)CH3)2Cl*": "Al to 2 Al; Cl to 1 Al", "Al(CH3CH(CH2)CH3)Cl*": "Al to 2 Al; Cl to 1 Al", "CH3CH(CH2)CH3*": "C to 1 Al"}, "along_the_path": {"before": {"eV_against_the_top_on_the_structures_mesh": -0.02, "parting_Al1–C2_Å": 2.24, "bonded": "Al to 4 Al and 1 Cu; C to 1 Al; Cl to 1 Al"}, "top": {"eV_against_the_top_on_the_structures_mesh": 0.0, "parting_Al1–C2_Å": 2.61, "bonded": "Al to 4 Al and 1 Cu; C to 1 Al; Cl to 1 Al"}, "after": {"eV_against_the_top_on_the_structures_mesh": -0.19, "parting_Al1–C2_Å": 3.56, "bonded": "Al to 3 Al and 1 Cu; C to 1 Al; Cl to 1 Al"}}, "at_the_top": {"bonds_to_the_slab_Å": {"Al1–Cu(s)": [2.48], "Al1–Al(s)": [2.82, 2.88, 2.94, 2.96], "C2–Al(s)": [2.09], "Cl28–Al(s)": [2.42]}, "own_bonds_Å": {"C2–C5": 1.56, "C5–C7": 1.53, "C5–C11": 1.53, "Al1–C15": 1.99, "C15–C18": 1.55, "C18–C20": 1.53, "C18–C24": 1.53, "Al1–Cl28": 2.34}, "bader_charge_e": -0.61, "bader_charges_e": {"Al1": 1.76, "C2": -0.73, "C5": 0.08, "C7": 0.02, "C11": 0.03, "C15": -0.67, "C18": 0.08, "C20": 0.02, "C24": 0.03, "Cl28": -0.88}, "work_function_eV": {"clean": 4.06, "with_it": 3.96}, "d_band_centre_of_the_bonded_atoms_when_clean_eV": -3.81, "largest_move_of_a_slab_atom_Å": 0.48, "wavenumbers_cm-1": "64i 21 35 41 56 72 77 85 90 96 133 151 155 181 196 235 236 251 274 302 304 345 359 370 394 426 509 593 616 627 787 810 884 893 921 936 936 938 1011 1016 1044 1052 1126 1141 1156 1158 1174 1209 1288 1290 1296 1303 1340 1343 1357 1363 1370 1389 1417 1428 1429 1432 1443 1445 1447 1454 2803 2834 2880 2894 2897 2909 2924 2932 2939 2941 2960 2971 2988 2990 2994 2996 2999 3023", "structure_Å": "Al1 0.00 0.00 1.70; C2 -2.06 1.39 2.50; H3 -1.59 0.64 3.17; H4 -1.51 2.33 2.68; C5 -3.51 1.54 3.03; H6 -4.14 2.01 2.24; C7 -4.14 0.20 3.38; H8 -5.20 0.31 3.66; H9 -4.09 -0.51 2.53; H10 -3.61 -0.27 4.22; C11 -3.55 2.48 4.24; H12 -3.14 3.48 3.98; H13 -2.95 2.08 5.07; H14 -4.58 2.62 4.60; C15 1.22 0.47 3.20; H16 0.85 -0.06 4.10; H17 2.16 -0.05 2.93; C18 1.52 1.95 3.53; H19 1.24 2.60 2.67; C20 3.02 2.18 3.78; H21 3.24 3.23 4.01; H22 3.37 1.56 4.62; H23 3.61 1.90 2.89; C24 0.72 2.43 4.74; H25 1.02 1.87 5.64; H26 0.88 3.50 4.94; H27 -0.36 2.27 4.60; Cl28 -1.07 -1.93 2.46; Cu(s) -0.17 0.08 -0.77; Al(s) -2.08 1.39 0.41; Al(s) 1.37 1.96 -0.04; Al(s) -1.69 -1.82 0.12; Al(s) 1.72 -1.53 -0.04"}}, "notes": ["Whatever has over nine atoms other than H is in a wider cell than the rest. Each energy is taken against its own cell's clean slab.", "No barrier was sought between the gas and its adsorbed state."], "run_times": ["a search for a fragment's poses with the learned potential PET-MAD (138 atoms): 1,710 s on 16 vCPUs (Intel Xeon).", "a search for a step's saddles with the learned potential PET-MAD (138 atoms): 1,371 s on 16 vCPUs (AMD EPYC).", "rev-vdW-DF2 search for a saddle and its ends in our DFT code, with the learned potential PET-MAD choosing the steps, 2 runs (138 atoms): 454 to 3,255 s each on 16 vCPUs (AMD EPYC, Intel Xeon).", "rev-vdW-DF2 relaxation of a slab in our DFT code (110 atoms): 31 s on 16 vCPUs (AMD EPYC).", "rev-vdW-DF2 single point on a slab in our DFT code, with a search for lower electronic states, 3 runs (110 to 138 atoms): 26 to 293 s each on 16 vCPUs (AMD EPYC).", "r²SCAN+rVV10 single point on a slab in our DFT code, with a search for lower electronic states, 2 runs (110 to 138 atoms): 165 to 478 s each on 16 vCPUs (AMD EPYC, Intel Xeon).", "optB88-vdW single point on a slab in our DFT code, with a search for lower electronic states, 2 runs (110 to 138 atoms): 61 to 220 s each on 16 vCPUs (AMD EPYC, Intel Xeon).", "RPBE single point on a slab in our DFT code, with a search for lower electronic states, 2 runs (110 to 138 atoms): 47 to 76 s each on 16 vCPUs (AMD EPYC).", "searches for saddles and their ends with a learned potential, and not DFT (138 atoms): 35 s on one shared H100.", "rev-vdW-DF2 force constants of an adsorbate by finite differences in our DFT code, 5 runs (138 atoms): 656 to 1,973 s each on 16 vCPUs (AMD EPYC, Intel Xeon)."]}